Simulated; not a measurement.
{"material": "amorphous SiO₂/largely crystalline HfO₂ with an oxide layer of 75% Zr and 25% Y", "family": "dipole layers between amorphous silica and largely crystalline hafnia", "design": {"dopant": "Y", "codopant": "Zr", "share": 75}, "added_cations_1e14_per_cm2": {"Y": 1.81, "Zr": 5.44}, "method": "Learned potentials made this structure. NEP89 quenched the two films, and PET-MAD relaxed them, and then, with every mass set to 25 u, melted the middle of the stack at 5000 K, held it at 3200 K for 4.5 ps, cooled it to 1400 K in 9 ps and then to 100 K, and relaxed it. r²SCAN at 500 eV (PAW, Γ point, dipole correction) then relaxed it for up to 12 steps, towards 0.12 eV/Å. Atoms tagged 0 stayed where the potentials put them, and those tagged 2 moved as one body. The undoped stacks' and crystalline oxides' values were calculated beforehand in the DFT code, with the same PAW files. A threshold shift is the vacuum step of a blank, which is the same stack with a layer of HfO₂, less this stack's.", "check_against_measurements": "This method missed its check: for six elements, differences between mean shifts were 0.32 V off, where 0.25 was allowed and predicting no change gives 0.44. That supports a large change's direction, and not its size. The other quantities are unchecked. Measured with Y alone, in other stacks: −0.14 V for 0.1 nm of its oxide, and −0.22 V for 0.7 nm (Zheng et al., IEEE Transactions on Electron Devices, 2022). No measured shift was compared for Zr.", "limits": "There is no silicon channel, gate metal or fixed charge, and the layer was put at the interface by hand. The potentials have no explicit long-range electrostatics. PET-MAD's energies favour large dipoles more than r²SCAN's do, so it probably exaggerates differences between layers. The slab's free faces can set its gap. The melt's height is fixed by an assumed volume for each oxide, which the added thickness mostly repeats.", "note": "This is one small glass. Its step scatters from glass to glass by 0.6 to 1.2 V, depending on the layer, so only the mean of many is a prediction. A state's shares are as the DFT code divides it among the atoms, and another division would give other shares.", "zero_of_the_shifts": "The blank only adds HfO₂ to HfO₂, which should shift nothing, yet its vacuum step lies 0.26 ± 0.05 V from that of the stack with no layer, for an unknown cause. So the zero of these shifts is unsure by about that much, and those from the blank were mostly more negative than the measured ones. This layer's mean shift is negative from the blank and positive from the stack with no layer, so the calculation doesn't show which way it moves a threshold.", "threshold_shift_of_all_cells_V": {"mean": -0.12, "standard_error": 0.061, "cells": 127, "mean_from_the_stack_with_no_layer": 0.141}, "r2SCAN": {"vacuum_step_hafnia_less_silica_eV": -1.396, "slab_gap_eV": 4.054, "highest_filled_state_shares": {"O": 0.95, "Si": 0.01, "Hf": 0.01, "Zr": 0.02, "Y": 0.0}, "lowest_empty_state_shares": {"O": 0.34, "Si": 0.01, "Hf": 0.07, "Zr": 0.57, "Y": 0.0}, "threshold_shift_V": 0.42, "largest_force_left_eV_per_angstrom": 0.061, "dopants": {"Y": {"effective_coordination_number": 5.75, "oxygen_bond_angstrom": 2.273, "share_of_its_oxygens_on_Si": 0.58, "share_of_its_oxygens_on_Hf": 0.33}, "Zr": {"effective_coordination_number": 4.99, "oxygen_bond_angstrom": 2.072, "share_of_its_oxygens_on_Si": 0.38, "share_of_its_oxygens_on_Hf": 0.54}}, "Si_O_Si_bridges": 40, "oxygens_on_one_Si": 15, "O_O_bonds": 0}, "structure_from_the_learned_potentials": {"cell_angstrom": [10.5, 10.5, 30.0], "elements": "O O O O O O Si O Si Si Si O O O O O Si Si Si O O O O O O Si Si Si O O O Si O O O O Si O O O O Si O O O O Si Si O O Si Si O O Si O O O O O Si Si Si Si O O O Si O O O Si O O Hf O O Hf O Hf O O O Hf O Hf O O O O Hf O Hf Hf Hf Hf O O O O O O Hf O O O Hf O Hf O O O O Hf O O Hf Hf O O O Hf O O Hf O Hf O O O Hf Hf O O O Hf Hf O O O O Hf O O Zr O O O Zr O Zr O Y O Zr O O O Zr O Y O O O Zr O O", "tags": "10111001101101000101001001100010000101111001000010001111001111100101010121112212222122111221211121121122211112112222121221122112211122122111222111111111111111111111111", "positions_angstrom": [[8.035, 2.774, 9.946], [5.072, 6.774, 6.787], [7.546, 4.633, 11.774], [0.793, 6.315, 15.163], [2.502, 8.578, 11.476], [7.881, 7.636, 6.45], [1.552, 8.604, 6.792], [2.028, 8.536, 14.72], [4.284, 5.232, 10.062], [4.148, 9.952, 6.625], [7.608, 0.455, 12.09], [5.085, 8.459, 10.731], [2.979, 3.093, 6.694], [5.072, 7.983, 13.445], [3.766, 5.393, 8.517], [9.77, 1.144, 8.882], [4.413, 2.364, 6.926], [9.581, 9.869, 14.201], [8.202, 1.289, 9.286], [4.453, 3.798, 10.717], [1.189, 4.68, 8.276], [5.832, 3.13, 6.618], [0.345, 0.215, 14.866], [2.469, 7.542, 7.657], [9.342, 5.638, 5.729], [2.076, 7.031, 11.335], [5.9, 8.508, 12.186], [9.357, 4.074, 6.176], [6.7, 7.83, 8.642], [0.802, 9.751, 7.656], [1.058, 6.665, 10.12], [0.252, 5.694, 9.137], [4.373, 0.968, 6.078], [9.897, 6.681, 8.137], [2.63, 5.498, 6.194], [7.155, 7.629, 11.47], [3.447, 0.871, 9.079], [6.467, 9.946, 12.597], [0.813, 10.031, 10.324], [5.777, 5.898, 10.01], [1.346, 6.7, 12.722], [7.42, 2.819, 6.898], [1.883, 1.278, 8.896], [1.822, 0.493, 12.577], [0.444, 3.66, 6.088], [4.423, 2.023, 8.514], [1.805, 4.212, 6.819], [0.62, 0.262, 8.895], [9.01, 0.123, 12.863], [3.784, 10.035, 8.218], [9.432, 7.019, 6.597], [6.34, 7.835, 7.064], [10.094, 8.384, 13.8], [9.718, 4.838, 10.074], [6.222, 7.44, 10.127], [4.198, 3.024, 16.485], [8.34, 2.939, 5.49], [7.462, 1.465, 7.831], [3.754, 10.256, 18.92], [3.46, 0.415, 10.63], [6.89, 4.807, 15.365], [0.943, 7.494, 14.081], [5.012, 2.373, 15.25], [3.541, 6.37, 7.242], [8.438, 3.956, 7.574], [7.772, 0.25, 10.424], [2.795, 9.296, 5.92], [8.406, 4.15, 10.602], [5.598, 9.187, 6.5], [7.08, 1.913, 12.38], [0.24, 7.899, 6.053], [2.157, 10.126, 11.268], [7.747, 3.079, 22.492], [3.492, 2.672, 18.914], [10.007, 8.23, 18.828], [5.746, 8.462, 16.714], [7.746, 10.08, 22.493], [3.908, 1.325, 22.989], [2.553, 4.702, 17.715], [1.243, 6.574, 24.084], [7.79, 1.327, 24.45], [10.275, 6.576, 22.691], [10.274, 3.076, 22.693], [7.514, 3.22, 20.209], [2.538, 4.825, 24.461], [1.243, 3.074, 24.085], [8.85, 8.394, 20.834], [1.049, 6.834, 19.139], [8.908, 1.315, 20.604], [7.79, 4.827, 24.448], [6.497, 3.074, 24.079], [1.315, 0.756, 17.716], [9.16, 4.825, 22.977], [2.229, 3.098, 20.452], [2.669, 6.402, 20.354], [7.541, 10.06, 20.306], [0.097, 1.325, 24.505], [0.004, 5.163, 17.281], [2.883, 8.339, 17.362], [5.351, 1.324, 24.51], [8.807, 6.582, 18.922], [3.683, 1.325, 20.954], [1.243, 10.074, 24.085], [0.096, 4.826, 24.507], [2.497, 6.578, 22.503], [6.186, 2.831, 18.686], [9.695, 3.463, 16.684], [8.776, 3.632, 18.65], [5.036, 1.344, 19.351], [10.273, 10.074, 22.694], [0.204, 8.44, 17.015], [1.188, 4.814, 20.645], [5.021, 10.075, 22.698], [6.497, 6.574, 24.078], [2.538, 1.328, 24.462], [5.35, 8.324, 24.51], [2.414, 10.185, 20.446], [9.16, 1.325, 22.977], [0.711, 3.008, 18.704], [2.495, 3.079, 22.502], [7.748, 6.579, 22.492], [7.476, 6.621, 20.423], [1.166, 1.375, 20.595], [2.538, 8.327, 24.459], [3.91, 8.324, 22.988], [4.157, 6.638, 18.948], [1.694, 9.639, 16.38], [5.35, 4.824, 24.51], [7.789, 8.326, 24.447], [9.026, 1.538, 17.191], [10.291, 1.043, 19.048], [10.224, 4.997, 19.268], [0.096, 8.324, 24.507], [5.021, 3.075, 22.698], [6.422, 4.986, 20.061], [6.497, 10.074, 24.079], [9.161, 8.325, 22.977], [8.876, 4.844, 20.894], [6.297, 10.42, 18.525], [3.31, 8.334, 20.829], [5.022, 6.574, 22.696], [3.908, 4.824, 22.989], [2.495, 10.081, 22.503], [3.692, 4.708, 20.838], [4.757, 8.522, 18.422], [5.972, 3.6, 14.68], [6.18, 5.398, 16.697], [6.339, 8.271, 19.985], [7.507, 0.268, 16.781], [8.386, 9.809, 15.316], [2.299, 2.591, 17.198], [8.785, 9.934, 18.62], [5.732, 3.467, 12.398], [8.338, 4.135, 15.512], [5.267, 7.134, 15.247], [6.703, 6.015, 14.331], [4.025, 2.223, 13.932], [6.042, 1.236, 15.806], [1.904, 6.403, 16.798], [6.422, 1.295, 20.761], [4.83, 4.602, 18.226], [0.961, 2.891, 15.603], [3.376, 6.124, 11.077], [0.654, 9.635, 19.691], [1.953, 1.517, 14.229], [2.848, 0.816, 15.78], [3.634, 6.235, 15.74]]}, "structure_after_r2SCAN": {"cell_angstrom": [10.5, 10.5, 30.0], "elements": "O O O O O O Si O Si Si Si O O O O O Si Si Si O O O O O O Si Si Si O O O Si O O O O Si O O O O Si O O O O Si Si O O Si Si O O Si O O O O O Si Si Si Si O O O Si O O O Si O O Hf O O Hf O Hf O O O Hf O Hf O O O O Hf O Hf Hf Hf Hf O O O O O O Hf O O O Hf O Hf O O O O Hf O O Hf Hf O O O Hf O O Hf O Hf O O O Hf Hf O O O Hf Hf O O O O Hf O O Zr O O O Zr O Zr O Y O Zr O O O Zr O Y O O O Zr O O", "tags": "10111001101101000101001001100010000101111001000010001111001111100101010121112212222122111221211121121122211112112222121221122112211122122111222111111111111111111111111", "positions_angstrom": [[8.058, 2.772, 9.951], [5.072, 6.774, 6.787], [7.636, 4.664, 11.779], [0.553, 5.962, 15.075], [2.457, 8.504, 11.543], [7.881, 7.636, 6.45], [1.552, 8.604, 6.792], [1.813, 8.21, 14.745], [4.31, 5.198, 10.063], [4.148, 9.952, 6.625], [7.516, 0.403, 12.081], [5.017, 8.355, 10.75], [2.979, 3.093, 6.694], [5.147, 7.804, 13.478], [3.766, 5.393, 8.517], [9.77, 1.144, 8.882], [4.413, 2.364, 6.926], [9.383, 9.543, 14.175], [8.202, 1.289, 9.286], [4.537, 3.788, 10.763], [1.189, 4.68, 8.276], [5.832, 3.13, 6.618], [0.144, -0.157, 14.88], [2.469, 7.542, 7.657], [9.342, 5.638, 5.729], [2.061, 6.957, 11.34], [5.847, 8.455, 12.196], [9.357, 4.074, 6.176], [6.7, 7.83, 8.642], [0.802, 9.751, 7.656], [1.062, 6.674, 10.094], [0.252, 5.694, 9.137], [4.373, 0.968, 6.078], [9.897, 6.681, 8.137], [2.63, 5.498, 6.194], [7.145, 7.657, 11.46], [3.447, 0.871, 9.079], [6.277, 9.963, 12.523], [0.808, 9.947, 10.265], [5.801, 5.873, 9.99], [1.303, 6.504, 12.679], [7.42, 2.819, 6.898], [1.883, 1.278, 8.896], [1.644, 0.378, 12.519], [0.444, 3.66, 6.088], [4.423, 2.023, 8.514], [1.805, 4.212, 6.819], [0.62, 0.262, 8.895], [8.853, -0.12, 12.869], [3.784, 10.035, 8.218], [9.432, 7.019, 6.597], [6.34, 7.835, 7.064], [9.902, 8.066, 13.737], [9.753, 4.812, 10.065], [6.213, 7.424, 10.124], [3.993, 2.555, 16.556], [8.34, 2.939, 5.49], [7.462, 1.465, 7.831], [3.462, 9.845, 18.928], [3.418, 0.35, 10.62], [6.571, 4.288, 15.35], [0.756, 7.189, 14.046], [4.734, 1.834, 15.301], [3.541, 6.37, 7.242], [8.438, 3.956, 7.574], [7.732, 0.25, 10.412], [2.795, 9.296, 5.92], [8.453, 4.133, 10.603], [5.598, 9.187, 6.5], [7.135, 1.904, 12.404], [0.24, 7.899, 6.053], [2.118, 10.04, 11.24], [7.418, 2.674, 22.502], [3.221, 2.305, 18.948], [9.744, 7.837, 18.812], [5.505, 7.958, 16.733], [7.418, 9.675, 22.502], [3.58, 0.92, 22.999], [2.323, 4.326, 17.624], [0.914, 6.169, 24.094], [7.462, 0.922, 24.459], [9.946, 6.171, 22.7], [9.945, 2.671, 22.702], [7.241, 2.809, 20.209], [2.209, 4.42, 24.47], [0.915, 2.669, 24.095], [8.542, 7.991, 20.844], [0.772, 6.447, 19.132], [8.603, 0.913, 20.61], [7.462, 4.422, 24.457], [6.169, 2.669, 24.089], [1.041, 0.341, 17.787], [8.832, 4.42, 22.987], [1.93, 2.702, 20.468], [2.387, 6.009, 20.35], [7.239, 9.635, 20.31], [-0.232, 0.92, 24.515], [-0.267, 4.783, 17.269], [2.618, 7.919, 17.371], [5.022, 0.919, 24.52], [8.527, 6.194, 18.932], [3.38, 0.92, 20.955], [0.915, 9.669, 24.095], [-0.232, 4.421, 24.516], [2.168, 6.173, 22.513], [5.924, 2.412, 18.699], [9.433, 3.073, 16.678], [8.52, 3.214, 18.66], [4.754, 0.927, 19.355], [9.944, 9.67, 22.704], [-0.051, 8.064, 17.011], [0.898, 4.424, 20.629], [4.693, 9.67, 22.707], [6.168, 6.169, 24.088], [2.209, 0.923, 24.471], [5.021, 7.919, 24.52], [2.106, 9.789, 20.45], [8.832, 0.92, 22.987], [0.452, 2.623, 18.69], [2.167, 2.674, 22.512], [7.419, 6.174, 22.502], [7.19, 6.216, 20.43], [0.86, 0.987, 20.601], [2.21, 7.922, 24.469], [3.581, 7.92, 22.997], [3.888, 6.224, 18.963], [1.462, 9.273, 16.415], [5.022, 4.42, 24.52], [7.461, 7.921, 24.456], [8.736, 1.146, 17.159], [9.993, 0.667, 19.061], [9.936, 4.619, 19.261], [-0.233, 7.919, 24.517], [4.693, 2.67, 22.707], [6.145, 4.581, 20.046], [6.169, 9.669, 24.089], [8.832, 7.92, 22.986], [8.585, 4.442, 20.898], [6.006, 9.981, 18.541], [2.995, 7.935, 20.835], [4.693, 6.169, 22.705], [3.58, 4.419, 22.998], [2.167, 9.676, 22.513], [3.391, 4.309, 20.849], [4.475, 8.108, 18.422], [5.799, 2.964, 14.757], [5.888, 5.015, 16.615], [6.04, 7.854, 20.015], [7.27, -0.196, 16.788], [8.171, 9.437, 15.272], [2.054, 2.176, 17.23], [8.495, 9.533, 18.607], [5.851, 3.566, 12.469], [8.091, 3.815, 15.514], [5.038, 6.725, 15.186], [6.209, 5.303, 14.128], [3.707, 1.769, 14.03], [5.704, 0.642, 15.854], [1.63, 6.014, 16.744], [6.113, 0.864, 20.776], [4.572, 4.191, 18.244], [0.705, 2.532, 15.652], [3.368, 6.064, 11.068], [0.335, 9.237, 19.734], [1.715, 1.209, 14.26], [2.566, 0.456, 15.868], [3.358, 5.937, 15.607]]}, "run_times": ["melt and quench of 2 cells with the learned potential PET-MAD, 64 runs (167 atoms): 2,131 to 6,857 s each on 4 vCPUs (AMD EPYC, Intel Xeon).", "r²SCAN relaxation, 127 runs (167 atoms): 118 to 1,053 s each on 16 vCPUs (AMD EPYC, Intel Xeon).", "HSE06 single point, 4 runs (167 atoms): 379 to 1,100 s each on 16 vCPUs (AMD EPYC)."]}